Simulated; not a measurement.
{"material": "amorphous Ge₃₅As₃₀Se₃₅", "nominal_atomic_percent": {"As": 30.0, "Ge": 35.0, "Se": 35.0}, "how_its_cells_were_made": "A learned potential (a NEP) cooled 6 melts of about 100 atoms (starting temperature 1200 K) at 0.7 K/ps, under 0.3 GPa, and another, PET-MAD, annealed them. VASP, in r²SCAN+rVV10 without spin, then relaxed each glass's atoms and volume at 0 K. The melts were cooled under a load, which was chosen to bring six trial glasses near their measured densities. So fast a quench leaves more disorder than a real glass has, and the composition may really crystallise or unmix.", "cell": "Number 2 of 6. One cell's values scatter about the glass's.", "atoms_in_the_cell": {"As": 30, "Ge": 35, "Se": 35}, "structure": {"method": "A learned potential's quench, last relaxed in r²SCAN+rVV10 by our DFT code.", "cubic_cell_side_angstrom": 13.892, "positions_angstrom": {"As": [[6.9, 6.02, 13.38], [12.1, 1.27, 1.3], [11.05, 1.59, 8.92], [10.77, 3.81, 10.04], [5.87, 0.73, 11.19], [8.67, 13.36, 2.29], [3.08, 9.18, 10.02], [0.07, 1.55, 2.87], [6.14, 11.24, 1.77], [5.35, 11.52, 4.09], [1.99, 6.05, 1.86], [10.89, 12.58, 12.46], [0.78, 5.18, 10.06], [2.01, 6.24, 11.9], [0.93, 10.94, 7.26], [13.65, 8.37, 10.55], [12.5, 12.35, 10.58], [0.37, 6.22, 3.7], [1.47, 9.51, 11.88], [12.04, 9.47, 4.34], [8.51, 5.38, 5.49], [11.7, 5.22, 8.21], [9.22, 0.43, 10.19], [10.27, 8.62, 0.03], [9.61, 1.9, 6.95], [7.83, 10.4, 9.83], [7.08, 0.55, 8.94], [1.77, 7.86, 4.91], [1.29, 6.87, 7.13], [9.99, 10.26, 12.09]], "Ge": [[6.9, 8.92, 2.3], [11.81, 9.97, 10.48], [7.94, 2.03, 11.54], [11.34, 1.29, 5.27], [12.33, 12.82, 0.55], [5.81, 9.27, 12.91], [10.35, 1.07, 3.05], [12.74, 7.8, 2.61], [2.04, 3.21, 10.77], [3.16, 8.46, 2.48], [4.25, 13.74, 3.95], [1.83, 1.94, 1.1], [6.02, 11.14, 11.3], [5.16, 3.98, 8.93], [7.29, 13.06, 4.37], [3.34, 10.7, 6.18], [9.56, 10.51, 1.61], [2.85, 3.78, 2.57], [1.13, 8.9, 8.52], [0.43, 9.9, 5.11], [0.56, 13.48, 4.21], [6.93, 12.1, 8.13], [10.48, 4.13, 6.39], [7.63, 6.43, 11.05], [7.58, 1.65, 1.59], [4.71, 5.18, 5.29], [5.31, 2.15, 0.59], [0.45, 6.27, 13.82], [10.19, 7.14, 8.57], [3.76, 6.68, 7.18], [9.88, 6.96, 4.25], [0.72, 11.84, 11.75], [12.94, 3.92, 11.3], [3.92, 11.48, 10.01], [7.81, 8.23, 0.12]], "Se": [[12.54, 4.71, 13.54], [3.75, 0.35, 1.63], [4.23, 10.32, 0.62], [5.96, 3.66, 6.79], [12.26, 3.49, 4.9], [4.28, 6.07, 9.5], [8.93, 3.03, 3.06], [3.15, 4.2, 12.64], [0.75, 12.58, 0.12], [2.61, 3.97, 4.95], [13.55, 8.51, 0.48], [5.27, 7.64, 3.41], [8.12, 6.89, 7.31], [11.75, 7.4, 5.65], [2.54, 13.16, 10.95], [4.69, 8.92, 7.26], [4.48, 12.4, 7.8], [8.47, 12.14, 6.26], [10.97, 9.41, 8.29], [1.26, 11.31, 3.34], [5.18, 4.06, 2.09], [0.21, 1.8, 11.32], [11.68, 11.46, 2.43], [7.44, 4.01, 10.0], [3.57, 2.22, 9.24], [8.92, 2.6, 13.58], [4.8, 7.09, 13.03], [6.55, 8.24, 9.7], [9.92, 6.96, 10.98], [6.74, 12.93, 12.71], [6.05, 1.16, 4.77], [12.79, 13.4, 5.95], [8.83, 9.23, 3.78], [2.48, 0.3, 5.45], [10.82, 6.35, 2.17]]}}, "density": {"method": "The volume that VASP's r²SCAN+rVV10 gave after the learned potential's quench.", "known_error": "It was about 4% under the measured density in 32 chalcogenide glasses and films.", "g_per_cm3": 4.68}, "thermal_conductivity": {"method": "Calculated by the harmonic theory of Allen and Feldman, in r²SCAN+rVV10 without spin, by our plane-wave PAW DFT code. That relaxed the cell's atoms again at its volume, to 0.003 eV/Å, and found its force constants by perturbation theory, at 300 eV and Γ. They were interpolated to 4×4×4 wavevectors, with the long-ranged forces of the Born charges. A mode's diffusivity sums its couplings to the others by the heat flux, and we gave that sum's delta function a Gaussian's standard deviation of 0.46 meV, which is four spacings of the lower half of the modes. The modes have Bose–Einstein statistics, and the structure is frozen at every temperature. Anharmonicity, the long free paths of sound waves, any electrons' heat and a film's interfaces are left out.", "known_error": "It usually reads low, and it failed its check on changes. For about 35 chalcogenide glasses and films at room temperature, it gave a median of about 0.75 of the measured value, and 0.6 to 1.15 for eight in ten. Most bulk selenides read about 0.7, as did Ge₂Sb₂Te₅, the best-measured film, while one laboratory's films and two Te-rich glasses mostly read high. It followed the changes among bulk Ge–Ga–Se glasses, but among like tellurides it did worse than assuming none. Other temperatures are unchecked, and many such glasses soften or crystallise below 600 K.", "at_300_k_w_per_m_k": 0.193, "along_x_y_and_z_at_300_k_w_per_m_k": [0.197, 0.173, 0.208], "by_temperature_w_per_m_k": {"100 K": 0.169, "150 K": 0.182, "200 K": 0.188, "250 K": 0.191, "300 K": 0.193, "400 K": 0.194, "500 K": 0.195, "600 K": 0.196}}, "dielectric_response": {"method": "Perturbation theory in r²SCAN+rVV10 by our DFT code, on one shifted k-point, with the ions' part from the harmonic modes at Γ. One soft mode can dominate that part in a cell.", "known_error": "These weren't checked against measurements, and defect levels in a quenched cell's gap can inflate them. In 99 chalcogenide cells the electronic constant was a median 6% above that of a method in VASP, and the static one 9%. In this cell, the program warned that the k-points may be too few for this response.", "electronic_dielectric_constant": 11.1, "static_dielectric_constant": 15.8, "mean_born_charges_e": {"As": -0.24, "Ge": 1.9, "Se": -1.7}}, "run_times": ["r²SCAN+rVV10 relaxation, perturbation theory with a field and Allen–Feldman sums in our DFT code (100 atoms): 969 s on 16 vCPUs (AMD EPYC)."]}